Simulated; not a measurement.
{"reaction": "Ta(NtBu)(OiPr)3 → Ta(NtBu)(OiPr)2 + OiPr", "what": "Loss of OiPr from (tert-butylimido)triisopropoxotantalum as a radical, in the gas", "ligands": {"NtBu": "tert-butylimido", "OiPr": "isopropoxo"}, "about": "Each species is calculated as one uncharged molecule in vacuum, in its lowest form found, whatever its form in a real solid, liquid or vapour. Molecules are chosen to fill series, and some have never been made.", "series": ["Loss of OiPr from M(NtBu)(OiPr)3 as a radical, in the gas", "Loss of X from Ta(NtBu)X3 as a radical, in the gas", "Loss of OiPr from Ta(OiPr)3Z (Z doubly bound) as a radical, in the gas"], "method": {"program": "The DFT code, in Gaussian basis sets, with all electrons and scalar relativity (X2C).", "structures": "Shapes, conformers and spins were searched with the learned potential OrbMol-v2. The lowest few of each spin were then relaxed in PBE0-D3(BJ), which also gave the harmonic vibrations. That used x2c-TZVPPall on C and H, and the energies' basis on other atoms.", "energies": "Single points on those structures, each with a search for lower electronic states, in x2c-TZVPPall (quadruple zeta from K on) with added diffuse functions, and with no counterpoise correction. Open shells are unrestricted, and so is a singlet where that lowers it. Each species has the spin that is lowest in ωB97M-V, which is the main method. ωB97M(2) is a double hybrid. Its second-order term can fail badly for a partly filled d shell, above all in the first row.", "thermal_terms": "An ideal gas at 1 bar, of rigid rotors with PBE0-D3(BJ)'s unscaled harmonic vibrations. The entropy of modes under about 100 cm⁻¹ is damped by Grimme's formula. Only one conformer counts, so entropies and free energies of floppy molecules are rough. All the methods share these terms, and the spin–orbit shift.", "charges_and_bond_orders": "Intrinsic charges and spin populations come from the DFT code's own form of intrinsic atomic orbitals, and bond orders are Wiberg–Mayer indices in similar orbitals.", "spin_orbit_coupling": "Its shift is that of self-consistent two-component PBE0, in a triple-zeta basis with spin–orbit core potentials on heavy atoms. A light degenerate radical has its first-order lowering instead, and a free F, Cl or Br atom has its hydride's shift plus that lowering (an atom's from the DFT code's built-in PBE atom)."}, "check_against_measurements": "This reaction counts as unchecked, as the check had too few cases like it. On 30 measured transition metals' bond enthalpies (nearly all to F, Cl or methyl, and none of them to Zr or Hf), ωB97M-V is off by a mean of 18 kJ/mol (4.8%), and passes the marks that were set beforehand.", "check_of_the_search": "Of 139 random reactions that were searched again, with 2.5 times the effort and other random starts, 0 of 263 species and 2 of 32 saddles came out over 4 kJ/mol lower. The largest fall in a barrier was 41 kJ/mol (13%). The reaction enthalpies moved by a mean of 0.1 kJ/mol (0.04%). That leaves out 1 whose repeat hadn't ended.", "products_less_reactants": {"enthalpy_at_298_K_kJ_per_mol": {"ωB97M-V": 483.3, "PBE0-D3(BJ)": 470.0, "r²SCAN-D4": 467.3, "ωB97M(2)": 488.5}, "agreement": "The 4 values agree on its sign. They span 21 kJ/mol, or 4% of ωB97M-V's.", "its_parts_kJ_per_mol": {"ωB97M-V electronic energy": 494.5, "spin–orbit shift": -0.5, "PBE0-D3(BJ) zero-point energy": -12.1, "heating to 298 K": 1.4}, "PBE0-D3(BJ)_entropy_at_298_K_J_per_mol_K": 228, "ωB97M-V_Gibbs_energy_at_1_bar_kJ_per_mol": {"298 K": 415, "500 K": 367, "700 K": 320}, "D3(BJ)_dispersion's_part_of_PBE0's_value_kJ_per_mol": 27.5}, "the_broken_bond_in_PBE0-D3(BJ)": {"ligand": "OiPr", "distances_Å": {"Ta–O": 1.894}, "bond_order": 0.94, "relaxed_force_constant_N_per_m": 394, "ligand's_intrinsic_charge_e": -0.36, "ligand's_Bader_charge_e": -0.61, "electronic_energy_to_part_the_unrelaxed_fragments_kJ_per_mol": 504, "their_relaxation_afterwards_kJ_per_mol": {"the rest": -18, "the ligand": -5}}, "ceilings_on_the_rate": {"method": "A rough ceiling, as no path was searched: the equilibrium constant, times the rate at which the two products would rejoin if every collision of hard spheres 5 Å across did so, and at most kT/h. A barrier to rejoining, a change of spin or the need to line up makes the real rate lower, perhaps by powers of ten. It's the forward rate alone, in the high-pressure limit, so a small molecule at a reactor's pressure can be far slower, and a surface far faster. The rates aren't checked against measurements, and an error of 10 kJ/mol changes one 8-fold at 300 °C. The methods share their entropies, whose error can be tenfold too, and isn't in the spread.", "200 °C": {"log10_of_the_rate_per_s": {"ωB97M-V": -31.5, "PBE0-D3(BJ)": -30.0, "r²SCAN-D4": -29.8, "ωB97M(2)": -32.1}, "spread_across_methods_in_powers_of_ten": 2.3, "in_ωB97M-V": {"set_by": "the products' parting", "ΔH_kJ_per_mol": 482, "log10_of_the_prefactor_of_exp(−ΔH/RT)_per_s": 21.7}}, "300 °C": {"log10_of_the_rate_per_s": {"ωB97M-V": -22.2, "PBE0-D3(BJ)": -21.0, "r²SCAN-D4": -20.7, "ωB97M(2)": -22.7}, "spread_across_methods_in_powers_of_ten": 1.9, "in_ωB97M-V": {"set_by": "the products' parting", "ΔH_kJ_per_mol": 481, "log10_of_the_prefactor_of_exp(−ΔH/RT)_per_s": 21.6}}, "400 °C": {"log10_of_the_rate_per_s": {"ωB97M-V": -15.7, "PBE0-D3(BJ)": -14.6, "r²SCAN-D4": -14.4, "ωB97M(2)": -16.1}, "spread_across_methods_in_powers_of_ten": 1.6, "in_ωB97M-V": {"set_by": "the products' parting", "ΔH_kJ_per_mol": 479, "log10_of_the_prefactor_of_exp(−ΔH/RT)_per_s": 21.5}}}, "species": [{"species": "Ta(NtBu)(OiPr)3", "name": "(tert-butylimido)triisopropoxotantalum", "formula": "C13H30NO3Ta", "spin": "singlet", "starts_relaxed": {"by the learned potential": 56, "by DFT, until clearly higher": 2}, "in_PBE0-D3(BJ)": {"bonds_to_the_centre": [{"ligand": "NtBu", "count": 1, "distances_Å": {"Ta–N": 1.773}, "bond_order": 1.95, "relaxed_force_constant_N_per_m": 753, "ligand's_intrinsic_charge_e": -0.51}, {"ligand": "OiPr", "count": 3, "distances_Å": {"Ta–O": 1.894}, "bond_order": 0.94, "relaxed_force_constant_N_per_m": 394, "ligand's_intrinsic_charge_e": -0.36}], "angles_degrees": {"N–Ta–O": [110], "O–Ta–O": [109]}, "centre's_charge_e": {"intrinsic": 1.6, "Bader": 2.75}, "dipole_moment_D": 0.97, "highest_filled_level_eV": -6.74, "orbital_gap_eV": 6.5, "zero_point_energy_kJ_per_mol": 1106.7, "entropy_at_298_K_J_per_mol_K": 691, "strongest_harmonic_infrared_bands_[cm⁻¹,km/mol]": [[1027, 389], [1172, 763], [1351, 206], [3021, 156], [3131, 379]], "atoms_Å": "Ta 0.000 0.000 0.000; C -1.354 2.300 -2.961; C -1.898 2.063 -1.552; C -1.939 3.391 -0.794; C -3.312 1.488 -1.644; N -1.050 1.141 -0.859; H -0.356 2.739 -2.916; H -1.288 1.357 -3.506; H -2.002 2.979 -3.520; H -0.933 3.801 -0.692; H -2.353 3.247 0.205; H -2.559 4.121 -1.321; H -3.307 0.554 -2.207; H -3.985 2.188 -2.145; H -3.705 1.284 -0.647; C 2.414 2.627 -0.888; C 2.665 1.162 -1.186; C 2.486 0.831 -2.654; O 1.816 0.353 -0.404; H 2.549 2.830 0.175; H 3.100 3.261 -1.452; H 1.390 2.890 -1.161; H 3.690 0.910 -0.888; H 3.178 1.408 -3.270; H 2.668 -0.230 -2.830; H 1.465 1.064 -2.967; C -2.683 -2.483 -0.736; C -1.279 -2.555 -1.304; C -1.217 -2.114 -2.752; O -0.405 -1.777 -0.518; H -3.054 -1.457 -0.787; H -3.363 -3.126 -1.299; H -2.689 -2.803 0.307; H -0.919 -3.588 -1.231; H -1.553 -1.078 -2.839; H -0.194 -2.177 -3.128; H -1.855 -2.741 -3.377; C -2.428 0.823 2.635; C -0.932 0.899 2.862; C -0.422 2.326 2.888; O -0.250 0.164 1.871; H -2.760 -0.217 2.620; H -2.682 1.280 1.677; H -2.967 1.347 3.426; H -0.692 0.419 3.818; H -0.640 2.818 1.937; H -0.899 2.895 3.689; H 0.657 2.343 3.046"}}, {"species": "Ta(NtBu)(OiPr)2", "name": "(tert-butylimido)diisopropoxotantalum", "formula": "C10H23NO2Ta", "spin": "doublet", "⟨S²⟩_in_ωB97M-V": 0.754, "starts_relaxed": {"by the learned potential": 72, "by DFT, until clearly higher": 2}, "in_PBE0-D3(BJ)": {"bonds_to_the_centre": [{"ligand": "NtBu", "count": 1, "distances_Å": {"Ta–N": 1.768}, "bond_order": 2.01, "relaxed_force_constant_N_per_m": 746, "ligand's_intrinsic_charge_e": -0.48}, {"ligand": "OiPr", "count": 2, "distances_Å": {"Ta–O": 1.889}, "bond_order": 0.96, "relaxed_force_constant_N_per_m": 401, "ligand's_intrinsic_charge_e": -0.36}], "angles_degrees": {"N–Ta–O": [116], "O–Ta–O": [123]}, "centre's_charge_e": {"intrinsic": 1.2, "Bader": 2.17}, "centre's_intrinsic_spin_population": 1.08, "dipole_moment_D": 0.88, "highest_filled_level_eV": -5.28, "orbital_gap_eV": 3.64, "zero_point_energy_kJ_per_mol": 846.6, "entropy_at_298_K_J_per_mol_K": 620, "strongest_harmonic_infrared_bands_[cm⁻¹,km/mol]": [[1032, 266], [1173, 486], [1195, 123], [1352, 215], [3129, 280]], "atoms_Å": "Ta 0.000 0.000 0.000; C 2.842 -1.799 -2.138; C 1.575 -2.350 -1.484; C 1.950 -3.375 -0.414; C 0.693 -3.009 -2.545; N 0.847 -1.283 -0.872; H 3.414 -2.595 -2.619; H 3.477 -1.322 -1.388; H 2.583 -1.053 -2.892; H 2.514 -4.204 -0.849; H 1.051 -3.777 0.057; H 2.561 -2.907 0.360; H -0.216 -3.404 -2.089; H 1.222 -3.830 -3.035; H 0.404 -2.279 -3.302; C -2.506 -2.639 0.648; C -2.124 -1.624 1.706; C -1.287 -2.235 2.812; O -1.417 -0.554 1.120; H -1.606 -3.060 0.194; H -3.100 -2.171 -0.138; H -3.089 -3.452 1.085; H -3.035 -1.198 2.141; H -1.840 -3.027 3.321; H -1.010 -1.479 3.546; H -0.374 -2.664 2.393; C 3.235 1.606 1.045; C 2.194 2.287 0.181; C 2.618 2.372 -1.271; O 0.969 1.596 0.285; H 4.178 2.157 1.020; H 3.415 0.592 0.680; H 2.897 1.546 2.081; H 2.018 3.300 0.565; H 3.542 2.945 -1.370; H 2.786 1.368 -1.668; H 1.845 2.856 -1.869"}}, {"species": "OiPr", "name": "isopropoxyl radical", "formula": "C3H7O", "smiles": "CC(C)[O]", "spin": "doublet", "⟨S²⟩_in_ωB97M-V": 0.754}], "run_times": ["search over shapes, conformers and spins, with the learned potential OrbMol-v2, 3 runs (11 to 48 atoms): 14 to 1,021 s each on 4 vCPUs (AMD EPYC).", "PBE0-D3(BJ) relaxations and vibrations, in the DFT code (48 atoms): 880 s on 32 vCPUs (AMD EPYC).", "single points in four functionals, with PBE0's charges and bond orders, in the DFT code (48 atoms): 366 s on 32 vCPUs (AMD EPYC).", "PBE0-D3(BJ) relaxations and vibrations, in the DFT code (37 atoms): 1,269 s on 16 vCPUs (AMD EPYC).", "single points in four functionals, with PBE0's charges and bond orders, in the DFT code (37 atoms): 399 s on 16 vCPUs (AMD EPYC).", "PBE0-D3(BJ) relaxations and vibrations, in the DFT code (11 atoms): 35 s on 4 vCPUs (AMD EPYC).", "single points in four functionals, with PBE0's charges and bond orders, in the DFT code (11 atoms): 49 s on 4 vCPUs (AMD EPYC).", "PBE0 single points without and with spin–orbit coupling, in the DFT code, 2 runs (37 to 48 atoms): 132 to 155 s each on 16 vCPUs (AMD EPYC, Intel Xeon).", "PBE0 single points without and with spin–orbit coupling, in the DFT code (11 atoms): 33 s on 4 vCPUs (AMD EPYC).", "PBE0-D3(BJ) single points of the two unrelaxed fragments, in the DFT code (37 atoms): 36 s on 16 vCPUs (AMD EPYC)."]}